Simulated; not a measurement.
{"formula": "C11H11NO2", "space_group": "P2_1", "property": "effective masses", "method": {"name": "r²SCAN+rVV10 without spin–orbit coupling or phonons, as the bare bands' conductivity masses, averaged over each edge's carriers at 300 K", "program": "The DFT code and BoltzTraP2 26.3.1", "known_error": "We have no test on crystals of molecules or on bands as narrow as its electrons', whose masses depend strongly on the functional, and whose real carriers often hop as small polarons."}, "notes": ["A carrier's mass is the harmonic mean over directions.", "The distance to the next band is the least at one k-point, among the states within 0.1 eV of the edge.", "Values are capped at 50 mₑ. A heavier mass is only rough, and the interpolation's noise can make it far too light.", "Coordinates of k are in the reciprocal axes of the conventional cell.", "The remaining notes are on the crystal's structure and ground state.", "In a crystal of molecules, the gap in r²SCAN+rVV10 was typically 35 to 45% narrower than by G₀W₀ in our tests."], "caution": "Some of these results are doubtful; see the notes after them.", "structure": {"cell": {"a": 6.554, "b": 6.891, "c": 10, "beta": 103.51}, "sites": [["C", "2a", -0.003, 0, 0.4288], ["C", "2a", 0.0966, 0.0049, 0.5673], ["C", "2a", 0.1114, 0.0319, 0.3299], ["C", "2a", 0.1909, 0.9277, 0.91], ["C", "2a", 0.3116, 0.0424, 0.6104], ["C", "2a", 0.3249, 0.0717, 0.3716], ["C", "2a", 0.3316, 0.2029, 0.8359], ["C", "2a", 0.3439, 0.8544, 0.8308], ["C", "2a", 0.3444, 0.5517, 0.2054], ["C", "2a", 0.4174, 0.035, 0.7637], ["C", "2a", 0.424, 0.0791, 0.5108], ["H", "2a", 0.0043, 0.9762, 0.6423], ["H", "2a", 0.0348, 0.0255, 0.2213], ["H", "2a", 0.1067, 0.2107, 0.9583], ["H", "2a", 0.1693, 0.4679, 0.602], ["H", "2a", 0.2701, 0.7428, 0.7584], ["H", "2a", 0.2796, 0.4332, 0.255], ["H", "2a", 0.2792, 0.5426, 0.0948], ["H", "2a", 0.2963, 0.6902, 0.2411], ["H", "2a", 0.4166, 0.0918, 0.2954], ["H", "2a", 0.4096, 0.6104, 0.4595], ["H", "2a", 0.4736, 0.7855, 0.9039], ["O", "2a", 0.0804, 0.8315, 0.9668], ["O", "2a", 0.3743, 0.3737, 0.8328], ["N", "2a", 0.1963, 0.127, 0.9096]], "relaxed_in": "r²SCAN+rVV10", "starting_structure": "a measured one from the Crystallography Open Database"}, "values": {"electron_mass_mₑ": 11, "electron_masses_by_direction_mₑ": {"along b": 4.4, "at 10° from [10−1]": 45, "at 14° from [101]": "over 50"}, "electron_density_of_states_mass_mₑ": 16, "effective_density_of_conduction_states_at_300_K_per_cm3": 1.7e+21, "conduction_bottom_at": "near k = (0.49, 0.3, −0.03)", "distance_to_the_next_conduction_band_eV": 0.0, "hole_mass_mₑ": 2.6, "hole_masses_by_direction_mₑ": {"along b": 1.1, "along a": 4.4, "normal to the ab plane": "over 50"}, "hole_density_of_states_mass_mₑ": 5.2, "effective_density_of_valence_states_at_300_K_per_cm3": 3e+20, "valence_top_at": "zone-boundary point k = (0, 0, 0.5)", "distance_to_the_next_valence_band_eV": 0.08}, "ground_state": {"method": "r²SCAN+rVV10", "program": "dft", "energy_above_hull_meV_per_atom": 147, "magnetic_order": "none"}, "notes_on_the_results": {"notes": ["Electrons, whose edge lies at a point near k = (0.49, 0.3, −0.03): 4.39 mₑ along b, 45.1 at 10° from [10−1] and 56 at 14° from [101], with a harmonic mean of 11.2. Their density-of-states mass, with all bands and valleys, is 16.3 mₑ. At the edge's own wavevector, the next band lies 0.13 eV higher. Among the states within 0.1 eV of the edge, that vertical distance falls to zero.", "Holes, whose edge lies at the zone-boundary point k = (0, 0, 0.5): 1.11 mₑ along b, 4.36 along a and 1200 normal to the ab plane, with a harmonic mean of 2.65. Their density-of-states mass, with all bands and valleys, is 5.23 mₑ. At the edge's own wavevector, the next band lies 0.16 eV lower. Among the states within 0.1 eV of the edge, that vertical distance falls to about 0.08 eV.", "A check of the slopes at some points suggests that the interpolation makes the electrons about 9% too light."]}, "run_times": {"this_property": ["r²SCAN+rVV10 single point with band energies, 6 runs (50 atoms, 24 k-points): from 10 s (bands at 2 k-points) to 64 s (bands at 320 k-points) on 16 vCPUs, summing to 4.3 min.", "BoltzTraP2, band interpolation and Boltzmann transport (50 atoms, 6 bands, 546 irreducible k-points): 5 s on 4 vCPUs (AMD EPYC).", "Together these used 69 vCPU-minutes."]}}